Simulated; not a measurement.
{"step": "AlBr2Cl* → AlBrCl* + Br*", "face": "Al₃Ti(110)", "about": "Part of a network of reactions for the thermal atomic layer deposition of Al3Ti on itself. The slab was cut from the crystal at rev-vdW-DF2's lattice (a = 3.833, c = 8.610 Å), and is 8.1 Å thick, with its lowest 57% of atoms held and Al outermost. In rev-vdW-DF2 it had the lowest surface energy of 23 endings of 9 low-index faces that aren't polar, each in its smallest cell, at chemical potentials midway between those of the film's equilibria with its two neighbouring solids. In rev-vdW-DF2's tests of this slab with Cl, CO and an adatom, a finer k-mesh than the energies' moved an energy of adsorption by up to 0.03 eV (1.9%), a wider cell (where the site was the same) by 0.007 eV (0.5%), and more held layers by 0.07 eV (4.5%), where the percentages are of those energies' mean size.", "method": "Plane-wave PAW DFT in our DFT code. rev-vdW-DF2 made the structures and vibrations, from starts that learned potentials proposed, and r²SCAN+rVV10, optB88-vdW and RPBE are single points on those structures. optB88-vdW is close kin to rev-vdW-DF2, so their agreement shows little, and RPBE has no dispersion, so it binds large fragments too weakly. A star marks what is adsorbed. Each fragment is alone in its cell on a clean face, where a film that grows is crowded and rough. Energies are electronic, with no zero-point energy unless they say so. The slab is Al66Ti18, with its lowest 48 atoms held, in a cell of 1.40 nm² by 25 Å, with a dipole correction. Its k-mesh is 2×2 shifted for structures and 3×3 shifted for energies, which are extrapolated from a Gaussian smearing of 0.2 eV. Each energy had a search for lower electronic states. rev-vdW-DF2's also tested for a magnet, and the other methods have spin only where it found one. Wavenumbers are with the slab held still, so by the reduced mass the stretch of a bond to one of its atoms is too low, by up to about half where that atom is much the lighter. Reactants and products are each at their lowest found, and apart, from runs that aren't among those timed here. Free molecules and solids were relaxed in rev-vdW-DF2 too, in cells and meshes of their own, and each method has one cutoff for them and the slab. Atoms count as bonded within 1.22 times the sum of their covalent radii plus 0.1 Å, and hollows of different stacking aren't told apart.", "search": "The learned potential PET-MAD began 18 scans and 40 guesses with the bonds half made, and refined the lowest, which it also tried at 24 other places. Another learned potential climbed from 32 copies of the lowest tops. DFT tried 3 of the lowest paths, and a lower one may exist. Moves between sites and conformers are taken to be faster than the step. One calculator jumped between all these structures, which is the likely cause of any warning on its trajectory's energy.", "known_errors": ["Against 15 barriers of small molecules on Ru, Rh, Ir and NiAl, derived from measurements (three are those of functionals that match molecular beams, one of them RPBE), the mean absolute error was 0.41 eV (46% of the mean size) in rev-vdW-DF2, 0.50 (55%) in r²SCAN+rVV10, 0.35 (39%) in optB88-vdW and 0.16 (18%) in RPBE. On average rev-vdW-DF2 put the 7 from the gas 0.56 eV (77%) too low, the 5 splittings on the surface 0.29 eV (31%) too low and the 3 recombinations 0.28 eV (22%) too high. In rev-vdW-DF2, 29 differences between them of over 0.2 eV (0.87 on average) were 58% off, and 86% had the right sign. So rev-vdW-DF2 missed our pass mark (0.2 eV and 25%, with differences under 50% off and 85% right in sign). RPBE met it. Trends between faces are barely tested. No measured case had a halogen, a precursor or a large ligand, or was on Mo or a silicide.", "In all 26 whole reactions that were checked against tabulated enthalpies (of metal halides, carbonyls and RuO₄), all four methods put the way from the gaseous precursor to the film too far uphill, by a mean 1.6 to 1.9 eV a molecule (47% to 57% of the mean size). Their spread doesn't show this error, and how it's shared among the steps is unknown.", "A random 162 steps were searched again on PET-MAD alone, about three times as hard and from another seed. In rev-vdW-DF2 its top was over 0.1 eV lower (about 14% of a typical barrier) in 24, and that much higher in 11. Only 10 of the lower ones were converged saddles that lead to the products, and those were at most 0.5 eV lower.", "As a test of the program alone, VASP made r²SCAN+rVV10 single points on the same structures for 1099 steps of smaller fragments without spin. Its barriers differed from our DFT code's by a mean 0.004 eV (0.6% of their mean size), and by at most 0.03."], "outcome": "The top is a saddle that was converged on DFT's forces, with a negative curvature along its mode. DFT relaxations from its two sides gave the structures before and after it. Those could stop at 0.05 eV/Å, so either may be a shelf and no true minimum.", "top_above_the_reactants_eV": {"rev-vdW-DF2": 0.12, "r²SCAN+rVV10": 0.15, "optB88-vdW": 0.14, "RPBE": 0.14, "range": "0.03 eV, 22% of their mean size (0.03 eV without RPBE)"}, "top_above_the_free_molecule_eV": {"rev-vdW-DF2": -2.04, "r²SCAN+rVV10": -2.08, "optB88-vdW": -2.0, "RPBE": -1.12, "range": "0.96 eV, 53% of their mean size (0.08 eV without RPBE)", "signs": "agree"}, "reaction_energy_eV": {"rev-vdW-DF2": 0.1, "r²SCAN+rVV10": 0.12, "optB88-vdW": 0.12, "RPBE": 0.02, "range": "0.10 eV, of values near zero (0.02 eV without RPBE)", "signs": "too near zero to tell"}, "rates": {"about": "By transition-state theory, at kT/h over the highest in free energy of the top and the two sides, with no tunnelling, diffusion or count of equivalent paths. Where two fragments meet, a constant is per site, and is to be multiplied by both coverages. The adsorbate's atoms vibrate harmonically on a rigid slab, with imaginary modes and those under 50 cm⁻¹ raised to that, which understates the entropy of what is loosely bound.", "°C": [200, 300, 400], "forward": {"rev-vdW-DF2_zero_point_change_to_the_top_eV": -0.01, "rev-vdW-DF2_prefactor_over_the_top_at_300_°C_per_s": "3.1e+12", "log10_rate_constant_per_s": {"rev-vdW-DF2": [11.2, 11.5, 11.6], "r²SCAN+rVV10": [11.0, 11.2, 11.4], "optB88-vdW": [11.0, 11.3, 11.5], "RPBE": [11.1, 11.3, 11.5], "range": [0.2, 0.3, 0.2], "range_without_RPBE": [0.2, 0.3, 0.2]}}, "backward": {"rev-vdW-DF2_zero_point_change_to_the_top_eV": 0.0, "rev-vdW-DF2_prefactor_over_the_top_at_300_°C_per_s": "1.1e+12", "log10_rate_constant_per_s": {"rev-vdW-DF2": [11.8, 11.9, 11.9], "r²SCAN+rVV10": [11.7, 11.8, 11.8], "optB88-vdW": [11.8, 11.8, 11.9], "RPBE": [10.8, 11.0, 11.2], "range": [1.0, 0.9, 0.7], "range_without_RPBE": [0.1, 0.1, 0.1]}}, "from_the_gas": {"about": "Of an ideal gas that is trapped at every collision, and then either leaves or takes this step, on 15 sites a nm².", "collisions_per_site_and_s_at_10_Pa": [5400.0, 4900.0, 4500.0], "log10_chance_per_collision": {"rev-vdW-DF2": [0.0, 0.0, 0.0], "r²SCAN+rVV10": [0.0, 0.0, 0.0], "optB88-vdW": [0.0, 0.0, 0.0], "RPBE": [0.0, 0.0, 0.0], "range": [0.0, 0.0, 0.0], "range_without_RPBE": [0.0, 0.0, 0.0]}}}, "in_rev-vdW-DF2": {"apart": {"AlBr2Cl*": "Al to 4 Al and 1 Ti; Br to 1 Al; Cl to 1 Al", "AlBrCl*": "Al to 4 Al and 1 Ti; Br to 1 Al; Cl to 1 Al", "Br*": "Br to 2 Al"}, "along_the_path": {"before": {"eV_against_the_top_on_the_structures_mesh": -0.08, "parting_Al1–Br2_Å": 2.56, "bonded": "Al to 4 Al and 1 Ti; Br to 1 Al (×2); Cl to 1 Al"}, "top": {"eV_against_the_top_on_the_structures_mesh": 0.0, "parting_Al1–Br2_Å": 3.06, "bonded": "Al to 4 Al and 1 Ti; Br to 2 Al; Br to 1 Al; Cl to 1 Al"}, "after": {"eV_against_the_top_on_the_structures_mesh": -0.05, "parting_Al1–Br2_Å": 3.65, "bonded": "Al to 4 Al and 1 Ti; Br to 2 Al; Br to 1 Al; Cl to 1 Al"}}, "at_the_top": {"bonds_to_the_slab_Å": {"Al1–Ti(s)": [2.61], "Al1–Al(s)": [2.84, 2.85, 2.92, 2.95], "Br2–Al(s)": [2.5, 2.97], "Br3–Al(s)": [2.89], "Cl4–Al(s)": [2.52]}, "own_bonds_Å": {"Al1–Br3": 2.39, "Al1–Cl4": 2.28}, "bader_charge_e": -1.4, "bader_charges_e": {"Al1": 0.98, "Br2": -0.75, "Br3": -0.77, "Cl4": -0.86}, "work_function_eV": {"clean": 4.3, "with_it": 4.69}, "d_band_centre_of_the_bonded_atoms_when_clean_eV": 1.23, "largest_move_of_a_slab_atom_Å": 0.1, "wavenumbers_cm-1": "47i 33 38 59 73 95 121 131 161 169 343 372", "structure_Å": "Al1 0.00 0.00 1.33; Br2 -2.18 -1.90 2.33; Br3 1.50 -1.17 2.77; Cl4 -1.02 1.65 2.51; Ti(s) 0.09 0.00 -1.28; Al(s) -1.27 -2.19 0.02; Al(s) 1.48 2.14 -0.06; Al(s) 1.50 -2.16 0.06; Al(s) -1.31 2.20 0.07; Al(s) -3.99 -2.14 0.00"}}, "notes": ["No barrier was sought between the gas and its adsorbed state."], "run_times": ["a search for a fragment's poses with the learned potential PET-MAD (88 atoms): 355 s on 16 vCPUs (AMD EPYC).", "a search for a step's saddles with the learned potential PET-MAD (88 atoms): 403 s on 16 vCPUs (AMD EPYC).", "rev-vdW-DF2 search for a saddle and its ends in our DFT code, with the learned potential PET-MAD choosing the steps, 2 runs (88 atoms): 165 to 318 s each on 16 vCPUs (AMD EPYC).", "rev-vdW-DF2 relaxation of a slab in our DFT code (84 atoms): 22 s on 16 vCPUs (AMD EPYC).", "rev-vdW-DF2 single point on a slab in our DFT code, with a search for lower electronic states, 3 runs (84 to 88 atoms): 16 to 256 s each on 16 vCPUs (AMD EPYC).", "r²SCAN+rVV10 single point on a slab in our DFT code, with a search for lower electronic states, 2 runs (84 to 88 atoms): 87 to 113 s each on 16 vCPUs (AMD EPYC).", "optB88-vdW single point on a slab in our DFT code, with a search for lower electronic states, 2 runs (84 to 88 atoms): 23 to 46 s each on 16 vCPUs (AMD EPYC).", "RPBE single point on a slab in our DFT code, with a search for lower electronic states, 2 runs (84 to 88 atoms): 21 to 97 s each on 16 vCPUs (AMD EPYC, Intel Xeon).", "searches for saddles and their ends with a learned potential, and not DFT (88 atoms): 20 s on one shared H100.", "rev-vdW-DF2 force constants of an adsorbate by finite differences in our DFT code (88 atoms): 257 s on 16 vCPUs (AMD EPYC)."]}